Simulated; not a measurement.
{"material": "amorphous Zr₇₈Ni₂₂", "nominal_atomic_percent": {"Ni": 22.0, "Zr": 78.0}, "how_its_cells_were_made": "The learned potential PET-MAD-S 1.6 cooled 6 melts of about 100 atoms (starting temperature 1800 to 2100 K) at 14 to 16 K/ps, with its pressure corrected to DFT's, to 45% of their starting temperature, and then to 300 K in a few ps. VASP, in r²SCAN at one k-point, without spin, then relaxed each glass's atoms and volume at 0 K. So fast a quench leaves more disorder than a real glass has, and the composition may really crystallise or unmix.", "cells": 6, "density": {"method": "The volume that VASP's r²SCAN gave after the learned potential's quench.", "known_error": "Against 31 measured amorphous metals it was 3% high on average, and its root-mean-square error in a change was 9%.", "g_per_cm3": 6.89}, "resistivity": {"method": "Calculated by the Kubo–Greenwood formula, in r²SCAN without spin, by our plane-wave PAW DFT code, at 500 eV on a shifted 3×3×3 mesh. The formula's delta function is broadened to a half-width of 0.1 eV at 1/e of its height. The cells' conductivities are averaged over the axes and then over the cells. The structure is VASP's relaxed one, with no thermal motion, so the temperature enters only by the Fermi function. Spin–orbit coupling, localisation beyond the cell, and a real sample's impurities, voids and surfaces are left out.", "known_error": "It narrowly missed our bar on 93 measured amorphous metals with under 40% of Mn, Fe and Co. It was about 10% low on average, and the root-mean-square error of the logarithm was 26% (32% among films), against 53% for one constant. By a split made afterwards, the 71 that are based on transition metals give 21% against 28%, with 83% of clearly different pairs in the right order, where our bar is 85%. All ten that measure over 300 µΩ cm came out at 0.4 to 0.7 of that. Only one of the 93 held nitrogen, and none was a boride or phosphide of an early transition metal.", "numerical_tests": "In tests on other cells, a 4×4×4 mesh moved seven resistivities by −2 to +7%. In PBEsol, 200 atoms moved three glasses' by about 1%, and raised a better conductor's by 19%. Our own sum on VASP's matrix elements agreed within 3% in three cells, in r²SCAN and PBEsol.", "cautions": ["Some of these results are doubtful; see the notes after them."], "at_300_k_microohm_cm": 156.0, "its_standard_error_over_the_cells": 3.0, "by_cell_microohm_cm": {"1": 158.0, "2": 155.0, "3": 168.0, "4": 147.0, "5": 165.0, "6": 149.0}, "at_other_broadenings_microohm_cm": {"0.05 eV": 162.0, "0.2 eV": 151.0, "0.4 eV": 145.0}, "notes_on_the_results": {"cautions": ["In cells 1, 2 and 5, the program found no broadening at which the conductivity is level at 300 K.", "Among the checked alloys that were calculated at 100 to 200 µΩ cm, one constant did as well as this method (22%), so a small difference from another such alloy may not be real."]}}, "thermal_conductivity": {"method": "The electrons' part is from the same Kubo–Greenwood sums, in r²SCAN without spin, by our plane-wave PAW DFT code. The vibrations' part is by the harmonic theory of Allen and Feldman, in r²SCAN without spin, by our plane-wave PAW DFT code. That relaxed the atoms of cells 1 and 2 again, and found the force constants by perturbation theory, at 500 eV and Γ with the levels smeared by 0.2 eV. They were interpolated to 4×4×4 wavevectors, and the theory's delta function was given a standard deviation of 0.45 to 0.46 meV. The structure is frozen at every temperature. Anharmonicity and the long free paths of sound waves are left out.", "known_error": "It failed our check on 17 totals from laboratories, with a root-mean-square error of the logarithm of 44%, against 42% for a guess from one resistivity for all. Without one paper's three Fe–Sn films, whose values are indirect, those are 27 and 39%. By a split made afterwards, the seven non-magnetic ones, all bulk glasses of Zr or Pd, give 9 and 15%, but are too few to judge by. The electrons' part has the resistivity's error. In five non-magnetic glasses the vibrations' part was 0.4 to 0.8 of what the measured total leaves after the Wiedemann–Franz law. Only room temperature was compared.", "total_at_300_k_w_per_m_k": 5.29, "electrons_part_at_300_k_w_per_m_k": 4.67, "their_lorenz_number_v2_per_k2": 2.43e-08, "vibrations_part_at_300_k_w_per_m_k": 0.62, "total_by_temperature_w_per_m_k": {"100 K": 2.07, "150 K": 2.91, "200 K": 3.71, "250 K": 4.49, "300 K": 5.29, "400 K": 6.89, "500 K": 8.54, "600 K": 10.2}}, "thermopower": {"method": "The same Kubo–Greenwood sums, in r²SCAN without spin, by our plane-wave PAW DFT code.", "known_error": "It isn't converged in the mesh or the broadening, and halving or doubling that flipped its sign in about a third of 270 alloys. In three papers' nine glasses, eight of them based on Ca or Ga, its sign was right, and its root-mean-square error was 4 µV/K, against 6 for guessing zero. It didn't follow their changes with composition.", "at_300_k_microvolt_per_k": 0.0, "its_standard_error_over_the_cells": 1.0, "at_other_broadenings_microvolt_per_k": {"0.05 eV": -2.2, "0.2 eV": 1.2}}, "density_of_states": {"method": "Our sums over the same levels, in r²SCAN without spin, by our plane-wave PAW DFT code, each broadened by exp(−x²/s²) with s = 0.15 eV, and counting both spins.", "known_error": "It wasn't checked against measurements. A measured Sommerfeld coefficient is larger than the bare one, by the electrons' coupling to vibrations and spins.", "at_the_fermi_level_per_ev_and_atom": 1.0, "bare_sommerfeld_coefficient_mj_per_k2_and_mole_of_atoms": 2.4, "by_depth_below_the_fermi_level_per_ev_and_atom": {"0.5 eV": 1.23, "1 eV": 1.2, "1.5 eV": 1.08, "2 eV": 1.37, "2.5 eV": 1.94, "3 eV": 1.71, "3.5 eV": 0.72, "4 eV": 0.3, "4.5 eV": 0.2, "5 eV": 0.13, "5.5 eV": 0.11, "6 eV": 0.07, "6.5 eV": 0.02, "7 eV": 0.0, "7.5 eV": 0.0, "8 eV": 0.0}}, "thermodynamics": {"method": "Our harmonic sums over the modes of cells 1 and 2, in r²SCAN without spin, by our plane-wave PAW DFT code, at constant volume and with no part for electrons or spins.", "known_error": "They weren't checked against measurements. They leave out anharmonicity, expansion, the glass transition and the configurational entropy.", "heat_capacity_j_per_g_k": {"100 K": 0.215, "150 K": 0.255, "200 K": 0.272, "250 K": 0.28, "300 K": 0.285, "400 K": 0.29, "500 K": 0.292, "600 K": 0.294}, "vibrational_entropy_at_300_k_j_per_k_and_mole_of_atoms": 38.7, "zero_point_energy_mev_per_atom": 25.1}, "run_times": ["r²SCAN ground state and Kubo–Greenwood sums in our DFT code, 6 runs (100 atoms): 354 to 436 s each on 16 vCPUs (AMD EPYC).", "r²SCAN relaxation, perturbation theory and Allen–Feldman sums in our DFT code, 2 runs (100 atoms): 3,824 to 3,838 s each on 16 vCPUs (AMD EPYC)."]}